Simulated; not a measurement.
{"formula": "HfMnCu4", "space_group": "F-43m", "property": "optical response and colour of a metal", "method": {"name": "r²SCAN", "program": "dft", "known_error": "In our tests on 21 metals, its reflectance near 633 nm missed the measured one by 4 percentage points in the median, but by 19 to 28 in copper, TiN and AuAl₂, and in an earlier test by 38 in VN."}, "notes": ["The spectrum is that of independent particles, without local fields or spin–orbit coupling. The free electrons' damping isn't calculated, but taken as 0.1 eV. The transitions between bands are smeared by 0.1 eV, and their lifetimes, which would smooth peaks and dips, are left out.", "A reflectance is a flat surface's at normal incidence, and the colour is that of its mirror reflection in daylight. They and ε are means over polarisations. The film is free-standing and has that mean ε, and the sunlight is AM1.5G. The sphere is far smaller than the wavelength, and a value for a range is a mean over photon energy.", "r²SCAN puts the filled d bands of Cu too high, so any transitions from them begin too low, in a true metal by some tenths of an eV. These are the figures of the magnetic order that is given, and can change much with that order. The plasma energy and colour can be far off if the moments are false.", "The lowest plasmon is taken as the first energy at which ε₁ rises through zero with an ε₂ under 2, or under 5 if that zero is sharp. The strongest peak of energy loss can lie far higher. Over 8 eV ε₁ often grazes zero, so the plasmon can be many eV wide, and another zero could have counted. Its energy hasn't been tested against measurement.", "The remaining notes are on the crystal's structure and ground state.", "r²SCAN can give a metal moments that are too large, or that the real one lacks, and can choose the wrong order."], "caution": "The crystal's structure or ground state is in some doubt; see the notes after the results.", "structure": {"cell": {"a": 6.893}, "sites": [["Hf", "4a", 0, 0, 0], ["Mn", "4c", 0.25, 0.25, 0.25], ["Cu", "16e", 0.6245, 0.6245, 0.6245]], "relaxed_in": "r²SCAN", "starting_structure": "a calculated one from the Alexandria database"}, "values": {"unscreened_plasma_energy_of_free_electrons_eV": 4.35, "lowest_plasmon_eV": 10.39, "interband_onset_eV": null, "reflectance_percent": {"450 nm": 50, "550 nm": 58, "633 nm": 61, "650 nm": 61}, "permittivity_at_633_nm": {"ε1": -5.0, "ε2": 24}, "interband_ε2": {"0.5 eV": 44, "0.75 eV": 45, "1 eV": 34, "1.25 eV": 27, "1.5 eV": 23, "2 eV": 22, "3 eV": 13, "5 eV": 7.1}, "plasmonic_quality_−ε1/ε2_at_633_nm": 0.21, "colour_CIELAB": {"L*": 80, "a*": 0, "b*": 7, "C*": 7}, "sunlight_absorbed_by_an_opaque_piece_percent": 41, "daylight_through_a_10_nm_film_percent": 24, "absorption_of_a_small_sphere_in_water_um2_per_um3": {"400 to 700 nm": 16, "700 to 1350 nm": 5.3}, "mean_interband_ε2_from_800_to_2500_nm": 34}, "ground_state": {"method": "r²SCAN", "program": "dft", "energy_above_hull_meV_per_atom": 29, "magnetic_order": "ferromagnetic", "kind_of_order_is_decided_in_this_method": false}, "notes_on_the_results": {"notes": ["The mean ε₁ first rises through zero at 1.47 eV, but with an ε₂ of 23 that is too damped to count as a plasmon. The lowest zero that is sharp, or has little loss, is the plasmon at 10.39 eV.", "The mean ε₂ of the transitions between bands is already over 1 at 0.3 eV, the lowest energy that is looked at, so no onset is given. A clear window, in which it stays under 1 just above the plasmon, is looked for only where the plasmon lies under 5 eV.", "The absorption of a small sphere of it in water has no strong, clear peak between 0.5 and 5 eV, but rises to 73 μm² per μm³ by 5 eV. The sphere's plasmon needs ε₁ near −3.5 and a small ε₂.", "The remaining notes are on the crystal's structure and ground state.", "The magnetic order is undecided, since the lowest states are too close to rank with confidence."]}, "run_times": {"this_property": ["r²SCAN single point with independent-particle optics (6 atoms, 10×10×10 k-mesh, 98 bands, k·p interpolation between the k-points, spin-polarised): 98 s on 4 vCPUs (Intel Xeon)."]}}